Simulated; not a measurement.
{"material": "amorphous SiO₂/largely crystalline HfO₂ with an oxide layer of 50% Ce and 50% Ge", "family": "dipole layers between amorphous silica and largely crystalline hafnia", "design": {"dopant": "Ge", "codopant": "Ce", "share": 50}, "added_cations_1e14_per_cm2": {"Ce": 3.63, "Ge": 3.63}, "method": "Learned potentials made this structure. NEP89 quenched the two films, and PET-MAD relaxed them, and then, with every mass set to 25 u, melted the middle of the stack at 5000 K, held it at 3200 K for 4.5 ps, cooled it to 1400 K in 9 ps and then to 100 K, and relaxed it. r²SCAN at 500 eV (PAW, Γ point, dipole correction) then relaxed it for up to 12 steps, towards 0.12 eV/Å. Atoms tagged 0 stayed where the potentials put them, and those tagged 2 moved as one body. The undoped stacks' and crystalline oxides' values were calculated beforehand in the DFT code, with the same PAW files. A threshold shift is the vacuum step of a blank, which is the same stack with a layer of HfO₂, less this stack's.", "check_against_measurements": "This method missed its check: for six elements, differences between mean shifts were 0.32 V off, where 0.25 was allowed and predicting no change gives 0.44. That supports a large change's direction, and not its size. The other quantities are unchecked. No measured shift was compared for Ce. No measured shift was compared for Ge.", "limits": "There is no silicon channel, gate metal or fixed charge, and the layer was put at the interface by hand. The potentials have no explicit long-range electrostatics. PET-MAD's energies favour large dipoles more than r²SCAN's do, so it probably exaggerates differences between layers. The slab's free faces can set its gap. The melt's height is fixed by an assumed volume for each oxide, which the added thickness mostly repeats.", "note": "This is one small glass. Its step scatters from glass to glass by 0.6 to 1.2 V, depending on the layer, so only the mean of many is a prediction. A state's shares are as the DFT code divides it among the atoms, and another division would give other shares.", "zero_of_the_shifts": "The blank only adds HfO₂ to HfO₂, which should shift nothing, yet its vacuum step lies 0.26 ± 0.05 V from that of the stack with no layer, for an unknown cause. So the zero of these shifts is unsure by about that much, and those from the blank were mostly more negative than the measured ones.", "threshold_shift_of_all_cells_V": {"mean": -0.392, "standard_error": 0.061, "cells": 122, "mean_from_the_stack_with_no_layer": -0.126}, "r2SCAN": {"vacuum_step_hafnia_less_silica_eV": -0.991, "slab_gap_eV": 1.434, "highest_filled_state_shares": {"Si": 0.0, "O": 0.91, "Hf": 0.02, "Ge": 0.01, "Ce": 0.05}, "lowest_empty_state_shares": {"Si": 0.0, "O": 0.03, "Hf": 0.0, "Ge": 0.0, "Ce": 0.97}, "threshold_shift_V": 0.37, "largest_force_left_eV_per_angstrom": 0.174, "dopants": {"Ce": {"effective_coordination_number": 4.59, "oxygen_bond_angstrom": 2.212, "share_of_its_oxygens_on_Si": 0.29, "share_of_its_oxygens_on_Hf": 0.65}, "Ge": {"effective_coordination_number": 4.2, "oxygen_bond_angstrom": 1.775, "share_of_its_oxygens_on_Si": 0.27, "share_of_its_oxygens_on_Hf": 0.53}}, "Si_O_Si_bridges": 44, "oxygens_on_one_Si": 8, "O_O_bonds": 0}, "structure_from_the_learned_potentials": {"cell_angstrom": [10.5, 10.5, 30.0], "elements": "Si O O Si Si O O O O Si O O O Si O Si O Si O O O O Si O Si Si Si Si O O Si O O O Si Si Si Si O O O O Si O O O Si O O O O O O O O Si O O O O O O O O O Si O Si O Si O Si O O O Hf O O Hf O Hf Hf Hf O O Hf Hf O Hf O O O Hf O Hf O O O O O Hf Hf O O Hf O Hf O O O O O O Hf Hf O O Hf O O O O O Hf O Hf O O O Hf O Hf O O O Hf Hf O O Hf O O O O O O O O Ge O O O Ge Ce Ge Ge O O Ce O O Ce O O O O Ce O", "tags": "011110101110101011011100011100110011010010000101001111111101111000100001212211212121211222211211112122212211112111122122121122222212211212112121111111111111111111111111", "positions_angstrom": [[6.169, 8.598, 8.777], [0.468, 0.203, 11.864], [9.991, 3.163, 9.976], [9.594, 10.122, 11.28], [7.403, 6.13, 12.28], [3.147, 6.063, 7.018], [2.817, 5.434, 11.486], [7.966, 6.501, 6.275], [5.408, 8.117, 10.114], [7.128, 0.165, 12.888], [5.015, 6.062, 15.027], [3.481, 0.656, 8.438], [9.365, 3.414, 12.431], [1.668, 5.991, 7.708], [6.076, 7.049, 12.418], [1.436, 3.488, 6.409], [2.518, 5.763, 16.585], [1.69, 0.292, 12.895], [7.749, 8.847, 8.969], [2.802, 4.297, 14.058], [5.019, 1.237, 10.454], [1.539, 7.646, 11.562], [9.06, 3.06, 6.755], [9.16, 4.525, 7.399], [2.323, 1.757, 8.626], [10.489, 3.828, 11.362], [7.839, 3.259, 12.953], [1.604, 6.261, 10.751], [2.502, 4.258, 5.396], [5.231, 5.897, 5.618], [8.691, 7.732, 9.772], [8.072, 6.732, 10.907], [0.892, 1.212, 9.147], [1.892, 6.64, 9.188], [5.408, 8.335, 11.721], [1.914, 1.177, 15.798], [6.396, 6.218, 6.762], [2.491, 7.946, 12.837], [6.425, 4.864, 7.699], [9.197, 1.808, 7.788], [7.178, 1.786, 12.625], [5.918, 7.503, 7.618], [6.14, 3.351, 7.122], [2.119, 2.193, 7.073], [5.834, 2.175, 8.192], [2.898, 2.639, 9.867], [3.899, 4.96, 6.046], [6.101, 9.776, 12.009], [10.445, 3.09, 5.814], [4.702, 3.563, 6.373], [2.335, 6.907, 14.037], [2.939, 0.822, 12.014], [0.242, 5.394, 10.974], [1.379, 3.348, 12.07], [3.924, 8.366, 12.286], [3.722, 1.936, 11.123], [4.037, 3.177, 12.097], [9.029, 0.696, 10.194], [7.493, 2.953, 6.24], [7.942, 3.413, 14.579], [7.034, 4.505, 12.222], [9.758, 8.688, 10.536], [1.922, 9.313, 13.541], [9.209, 6.753, 8.606], [0.376, 6.528, 6.788], [5.028, 0.92, 8.856], [8.584, 10.046, 12.537], [9.854, 1.72, 9.271], [5.696, 10.062, 8.356], [9.309, 6.097, 7.158], [1.32, 4.409, 7.769], [2.769, 4.128, 12.461], [7.371, 10.325, 22.786], [3.693, 8.49, 16.011], [2.117, 2.59, 24.552], [5.621, 3.961, 23.077], [3.74, 4.068, 19.06], [5.661, 8.978, 20.908], [3.873, 6.545, 24.179], [9.856, 2.279, 18.617], [2.121, 3.96, 23.079], [9.045, 5.014, 19.111], [9.12, 9.212, 23.079], [1.999, 1.276, 19.796], [5.624, 5.4, 24.603], [7.358, 2.386, 20.514], [0.359, 7.575, 20.27], [7.369, 7.8, 22.595], [0.373, 6.546, 24.179], [0.368, 7.798, 22.595], [9.121, 7.841, 24.552], [9.763, 7.01, 18.478], [5.753, 10.253, 19.24], [5.622, 0.15, 24.602], [2.341, 5.467, 18.634], [1.681, 10.375, 16.809], [9.263, 6.422, 20.802], [9.105, 3.746, 20.867], [2.118, 7.84, 24.554], [7.327, 8.75, 18.905], [2.12, 9.21, 23.081], [7.372, 6.546, 24.178], [3.866, 7.798, 22.596], [9.403, 1.247, 20.953], [0.371, 1.297, 24.177], [0.371, 10.324, 22.789], [0.431, 2.682, 20.381], [7.375, 6.128, 19.149], [8.965, 4.569, 17.023], [9.045, 8.986, 20.94], [0.367, 2.548, 22.593], [8.196, 6.237, 13.688], [2.117, 6.446, 20.446], [8.897, 8.434, 17.323], [7.388, 7.509, 20.548], [9.121, 0.15, 24.603], [3.864, 2.548, 22.593], [5.658, 5.041, 19.263], [0.372, 5.076, 22.79], [2.122, 0.149, 24.603], [2.164, 3.529, 21.035], [5.618, 2.591, 24.548], [4.173, 6.591, 18.732], [3.854, 7.713, 20.467], [2.124, 5.398, 24.604], [3.871, 1.297, 24.177], [9.118, 2.591, 24.548], [3.871, 5.075, 22.789], [5.618, 7.841, 24.551], [9.121, 3.962, 23.077], [5.805, 9.907, 17.128], [7.372, 1.298, 24.175], [3.87, 10.324, 22.789], [10.287, 9.686, 18.845], [5.54, 6.461, 20.784], [5.62, 9.212, 23.078], [3.813, 2.455, 20.351], [7.366, 2.55, 22.592], [5.588, 3.688, 20.908], [1.992, 9.922, 18.816], [9.122, 5.4, 24.603], [5.533, 1.214, 20.647], [7.372, 5.077, 22.787], [1.033, 2.401, 16.374], [1.977, 9.014, 20.818], [7.621, 0.724, 19.267], [7.279, 3.642, 18.994], [1.37, 1.094, 14.257], [9.087, 10.43, 19.888], [3.929, 9.288, 19.038], [6.367, 1.911, 16.346], [4.273, 3.734, 16.395], [4.645, 2.098, 16.757], [7.372, 5.406, 15.51], [6.906, 0.243, 16.075], [3.645, 5.036, 15.382], [3.536, 1.269, 15.697], [4.495, 1.531, 18.424], [5.252, 7.576, 16.9], [1.667, 7.906, 18.374], [0.611, 4.519, 19.114], [1.683, 7.996, 15.869], [6.703, 10.327, 14.413], [10.164, 8.148, 15.851], [8.562, 0.043, 16.614], [6.039, 5.441, 17.239], [9.41, 2.484, 16.674], [7.436, 7.585, 16.285]]}, "structure_after_r2SCAN": {"cell_angstrom": [10.5, 10.5, 30.0], "elements": "Si O O Si Si O O O O Si O O O Si O Si O Si O O O O Si O Si Si Si Si O O Si O O O Si Si Si Si O O O O Si O O O Si O O O O O O O O Si O O O O O O O O O Si O Si O Si O Si O O O Hf O O Hf O Hf Hf Hf O O Hf Hf O Hf O O O Hf O Hf O O O O O Hf Hf O O Hf O Hf O O O O O O Hf Hf O O Hf O O O O O Hf O Hf O O O Hf O Hf O O O Hf Hf O O Hf O O O O O O O O Ge O O O Ge Ce Ge Ge O O Ce O O Ce O O O O Ce O", "tags": "011110101110101011011100011100110011010010000101001111111101111000100001212211212121211222211211112122212211112111122122121122222212211212112121111111111111111111111111", "positions_angstrom": [[6.169, 8.598, 8.777], [0.383, 0.319, 11.8], [10.004, 3.163, 9.985], [9.514, 10.182, 11.271], [7.434, 6.316, 12.301], [3.147, 6.063, 7.018], [2.857, 5.492, 11.404], [7.966, 6.501, 6.275], [5.411, 8.183, 10.142], [7.07, 0.4, 12.832], [4.814, 6.769, 14.942], [3.481, 0.656, 8.438], [9.356, 3.622, 12.405], [1.668, 5.991, 7.708], [6.135, 7.265, 12.474], [1.436, 3.488, 6.409], [2.285, 6.461, 16.581], [1.622, 0.441, 12.796], [7.749, 8.847, 8.969], [2.811, 4.616, 13.965], [5.013, 1.302, 10.44], [1.542, 7.684, 11.597], [9.06, 3.06, 6.755], [9.16, 4.525, 7.399], [2.323, 1.757, 8.626], [10.498, 3.91, 11.328], [7.86, 3.467, 12.987], [1.621, 6.32, 10.749], [2.502, 4.258, 5.396], [5.231, 5.897, 5.618], [8.703, 7.756, 9.76], [8.057, 6.768, 10.878], [0.892, 1.212, 9.147], [1.892, 6.64, 9.188], [5.395, 8.488, 11.736], [1.824, 1.81, 15.536], [6.396, 6.218, 6.762], [2.46, 8.099, 12.859], [6.425, 4.864, 7.699], [9.197, 1.808, 7.788], [7.208, 2.016, 12.566], [5.918, 7.503, 7.618], [6.14, 3.351, 7.122], [2.119, 2.193, 7.073], [5.834, 2.175, 8.192], [2.904, 2.703, 9.814], [3.899, 4.96, 6.046], [6.038, 9.954, 12.008], [10.445, 3.09, 5.814], [4.702, 3.563, 6.373], [2.294, 7.138, 14.139], [2.888, 0.884, 11.906], [0.248, 5.47, 10.937], [1.386, 3.434, 12.04], [3.909, 8.464, 12.312], [3.711, 2.015, 11.085], [4.013, 3.228, 12.1], [8.962, 0.71, 10.142], [7.493, 2.953, 6.24], [8.024, 3.641, 14.602], [6.995, 4.718, 12.35], [9.723, 8.728, 10.573], [1.838, 9.476, 13.469], [9.209, 6.753, 8.606], [0.376, 6.528, 6.788], [5.028, 0.92, 8.856], [8.497, 10.186, 12.526], [9.854, 1.72, 9.271], [5.696, 10.062, 8.356], [9.309, 6.097, 7.158], [1.32, 4.409, 7.769], [2.774, 4.231, 12.427], [7.3, 11.322, 22.588], [3.467, 9.183, 15.844], [2.046, 3.586, 24.354], [5.55, 4.958, 22.879], [3.762, 4.874, 18.882], [5.619, 9.933, 20.703], [3.802, 7.542, 23.982], [9.988, 2.766, 18.468], [2.05, 4.956, 22.881], [8.949, 5.969, 18.904], [9.049, 10.208, 22.881], [1.974, 2.198, 19.766], [5.552, 6.396, 24.405], [7.285, 3.296, 20.353], [0.276, 8.625, 20.03], [7.298, 8.796, 22.397], [0.302, 7.543, 23.982], [0.297, 8.795, 22.397], [9.05, 8.838, 24.355], [9.736, 7.861, 18.121], [5.683, 11.147, 19.033], [5.551, 1.146, 24.404], [2.278, 6.174, 18.617], [1.613, 11.181, 16.701], [9.198, 7.429, 20.509], [9.049, 4.718, 20.652], [2.047, 8.836, 24.357], [7.3, 9.681, 18.696], [2.049, 10.207, 22.883], [7.301, 7.543, 23.981], [3.794, 8.795, 22.398], [9.257, 2.215, 20.832], [0.3, 2.294, 23.979], [0.3, 11.321, 22.591], [0.343, 3.606, 20.214], [7.273, 7.102, 18.917], [8.824, 5.259, 16.858], [8.936, 10.001, 20.746], [0.296, 3.545, 22.395], [8.263, 6.496, 13.677], [1.988, 7.378, 20.256], [8.657, 9.216, 17.082], [7.311, 8.482, 20.356], [9.05, 1.146, 24.405], [3.793, 3.545, 22.396], [5.604, 5.952, 19.148], [0.301, 6.072, 22.592], [2.05, 1.145, 24.405], [2.088, 4.564, 20.789], [5.547, 3.588, 24.35], [4.069, 7.429, 18.566], [3.751, 8.609, 20.274], [2.052, 6.395, 24.406], [3.8, 2.294, 23.98], [9.047, 3.588, 24.351], [3.8, 6.071, 22.591], [5.547, 8.837, 24.353], [9.05, 4.959, 22.879], [5.674, 10.649, 16.955], [7.3, 2.294, 23.978], [3.799, 11.321, 22.591], [10.308, 10.528, 18.773], [5.471, 7.414, 20.621], [5.549, 10.209, 22.88], [3.731, 3.338, 20.204], [7.295, 3.547, 22.394], [5.541, 4.627, 20.757], [1.992, 10.914, 18.686], [9.051, 6.396, 24.405], [5.466, 2.157, 20.404], [7.301, 6.074, 22.589], [0.912, 3.087, 15.918], [1.937, 9.959, 20.654], [7.552, 1.658, 19.052], [7.24, 4.566, 18.853], [1.298, 1.338, 14.083], [9.079, 11.446, 19.649], [3.869, 10.156, 18.887], [6.098, 2.699, 16.097], [4.05, 4.566, 16.231], [4.389, 2.926, 16.547], [7.148, 5.863, 15.442], [6.705, 1.056, 15.889], [3.296, 5.837, 15.156], [3.426, 2.002, 15.418], [4.249, 2.294, 18.201], [5.098, 8.319, 16.606], [1.602, 8.881, 18.248], [0.46, 5.284, 18.856], [1.432, 8.678, 15.967], [6.559, 10.754, 14.361], [10.028, 9.254, 15.658], [8.364, 0.888, 16.444], [5.932, 6.135, 17.097], [9.382, 3.146, 16.524], [7.317, 8.185, 16.093]]}, "run_times": ["melt and quench of 2 cells with the learned potential PET-MAD, 64 runs (168 atoms): 2,917 to 5,629 s each on 4 vCPUs (AMD EPYC, Intel Xeon).", "r²SCAN relaxation, 128 runs (168 atoms): 474 to 12,619 s each on 16 vCPUs (AMD EPYC, Intel Xeon).", "HSE06 single point, 4 runs (168 atoms): 518 to 1,249 s each on 16 vCPUs (AMD EPYC, Intel Xeon)."]}